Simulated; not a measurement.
{"formula": "C5H10ErNO8", "space_group": "P2_1", "property": "dielectric response", "method": {"name": "r²SCAN perturbation theory for the field, and r²SCAN+rVV10 finite displacements for the vibrations, at 0 K", "program": "our DFT code", "known_error": "In our tests against measurements, in r²SCAN, electronic permittivities of main-group and closed-shell compounds were typically 4% too high (65 crystals), and static ones under 20 were 4% off (85, mostly measured at room temperature); in oxides with 4f in the core, three electronic ones were within 7% and four static ones under 30 were 1 to 22% off, but no tested crystal was molecular or hydrogen-bonded."}, "notes": ["Harmonic stretches of bonds to H lie several per cent above the real ones.", "Any group that turns in the real crystal, and would add to the static permittivity, is held here in one orientation.", "The indices and the reflectance, at normal incidence, hold well below the gap and above the vibrations, and the polarisability is by Clausius and Mossotti's relation. A single permittivity is a mean over directions, and the single index and the reflectance follow from the mean electronic permittivity. The principal indices are listed lowest first, and the birefringence is their spread.", "Tensors have x along a and y in the plane of a and b, and a Born tensor is that of the atom at its site's listed position, with a row for each direction of the field. An element's sites are numbered in the structure's order.", "The listed frequencies are harmonic, at Γ and transverse, with each degenerate set given once. Stability away from Γ wasn't calculated.", "The static permittivity is for a cell that keeps its shape, so it leaves out any part from a piezoelectric strain.", "The remaining notes are on the crystal's structure and ground state.", "Er is calculated as trivalent, with its 4f electrons held in the core, so their moment and levels are left out. Its PAW file is pslibrary's, regenerated with an added f projector that was set by agreement with VASP.", "The gap in r²SCAN+rVV10 is usually too narrow, but the 4f levels that are left out, above all Pr's and Tb's, can really lie inside a wide gap, and make the real one narrower still."], "structure": {"cell": {"a": 6.555, "b": 7.526, "c": 9.041, "beta": 100.54}, "sites": [["N", "2a", 0.158, -0.0062, 0.1934], ["H", "2a", 0.0654, 0.3958, 0.9852], ["H", "2a", 0.0907, 0.625, 0.9425], ["H", "2a", 0.0625, 0.7916, 0.433], ["H", "2a", 0.1638, 0.4581, 0.8221], ["H", "2a", 0.1582, 0.0558, 0.2967], ["H", "2a", 0.1718, 0.4011, 0.2697], ["H", "2a", 0.2112, 0.8646, 0.2153], ["H", "2a", 0.2574, 0.0578, 0.1348], ["H", "2a", 0.4186, 0.5914, 0.6051], ["H", "2a", 0.3963, 0.8201, 0.0324], ["Er", "2a", 0.3392, 0.0402, 0.7062], ["C", "2a", 0.0279, 0.7343, 0.5371], ["C", "2a", 0.056, 0.4932, 0.8955], ["C", "2a", 0.1511, 0.5437, 0.2457], ["C", "2a", 0.433, 0.4478, 0.5848], ["C", "2a", 0.4957, 0.2526, 0.0285], ["O", "2a", 0.0282, 0.1079, 0.7759], ["O", "2a", 0.112, 0.1164, 0.4756], ["O", "2a", 0.1279, 0.7892, 0.6597], ["O", "2a", 0.311, 0.6347, 0.2407], ["O", "2a", 0.3609, 0.3438, 0.6711], ["O", "2a", 0.3887, 0.1279, 0.9618], ["O", "2a", 0.4777, 0.9006, 0.5209], ["O", "2a", 0.4854, 0.3047, 0.1587]], "relaxed_in": "r²SCAN+rVV10", "starting_structure": "a measured one from the Crystallography Open Database"}, "values": {"static_permittivity": 6.17, "electronic_permittivity": 2.62, "ionic_permittivity": 3.55, "refractive_index": 1.62, "principal_refractive_indices": [1.606, 1.609, 1.644], "birefringence": 0.038, "reflectance_below_the_gap": 0.056, "electronic_polarisability_Å3_per_formula_unit": 18.4, "static_permittivity_tensor": [[6.31, 0, 0.61], [0, 5.3, 0], [0.61, 0, 6.91]], "electronic_permittivity_tensor": [[2.66, 0, -0.06], [0, 2.59, 0], [-0.06, 0, 2.62]], "born_charges_e": [{"site": "N", "mean": -0.75, "tensor": [[-0.65, 0.03, 0.18], [0.08, -0.79, -0.05], [0.08, -0.01, -0.8]]}, {"site": "H1", "mean": 0.02, "tensor": [[0.06, -0.03, -0.02], [-0.05, 0.04, 0.11], [0, 0.16, -0.03]]}, {"site": "H2", "mean": 0.03, "tensor": [[0.07, -0.03, -0.06], [0, -0.09, -0.06], [-0.05, -0.1, 0.11]]}, {"site": "H3", "mean": 0.02, "tensor": [[0.06, -0.1, 0.05], [-0.09, 0.1, 0.11], [0.07, 0.11, -0.08]]}, {"site": "H4", "mean": 0.14, "tensor": [[0.16, -0.05, -0.09], [-0.04, 0.15, 0.01], [-0.13, 0.02, 0.13]]}, {"site": "H5", "mean": 0.57, "tensor": [[0.32, -0.14, -0.31], [-0.17, 0.43, 0.41], [-0.28, 0.28, 0.97]]}, {"site": "H6", "mean": 0.03, "tensor": [[0.09, 0.05, -0.04], [0.04, -0.15, 0.05], [-0.06, 0.02, 0.15]]}, {"site": "H7", "mean": 0.54, "tensor": [[0.29, -0.14, -0.01], [-0.22, 1.03, -0.11], [0.01, -0.15, 0.28]]}, {"site": "H8", "mean": 0.48, "tensor": [[0.55, 0.22, -0.33], [0.23, 0.42, -0.2], [-0.25, -0.15, 0.47]]}, {"site": "H9", "mean": 0.07, "tensor": [[0.14, 0.01, 0.05], [0, -0.02, -0.02], [0.06, -0.04, 0.09]]}, {"site": "H10", "mean": 0.0, "tensor": [[-0.11, 0.17, 0.09], [0.14, 0.09, -0.04], [0.12, -0.04, 0.01]]}, {"site": "Er", "mean": 4.11, "tensor": [[4.42, 0.17, 0.17], [-0.11, 3.92, 0.01], [0.28, -0.13, 4.0]]}, {"site": "C1", "mean": 1.52, "tensor": [[1.46, 1.14, 0.68], [1.22, 1.48, 0.68], [0.55, 0.49, 1.62]]}, {"site": "C2", "mean": 0.26, "tensor": [[0.36, 0.04, 0.27], [0.05, 0.18, -0.03], [0.31, -0.04, 0.25]]}, {"site": "C3", "mean": 1.55, "tensor": [[3.11, 0.16, 0.26], [0.18, 1.19, -0.14], [-0.02, -0.07, 0.35]]}, {"site": "C4", "mean": 1.53, "tensor": [[1.42, 0.19, -1.41], [0.47, 1.25, -0.58], [-1.36, -0.21, 1.93]]}, {"site": "C5", "mean": 1.66, "tensor": [[0.93, 0.61, -0.08], [0.58, 1.61, 1.29], [-0.01, 1.2, 2.45]]}, {"site": "O1", "mean": -1.47, "tensor": [[-2.76, -0.46, -0.12], [0.03, -0.91, -0.08], [0.13, -0.03, -0.75]]}, {"site": "O2", "mean": -1.49, "tensor": [[-1.54, 0.83, -0.18], [0.95, -1.54, 0.05], [-0.38, 0.41, -1.38]]}, {"site": "O3", "mean": -1.39, "tensor": [[-1.24, -0.6, -0.72], [-0.56, -1.39, -0.81], [-0.38, -0.38, -1.56]]}, {"site": "O4", "mean": -1.5, "tensor": [[-2.47, -0.57, -0.05], [-0.08, -1.32, 0.09], [-0.08, 0.11, -0.7]]}, {"site": "O5", "mean": -1.48, "tensor": [[-1.25, -0.67, 0.67], [-0.35, -1.76, 0.49], [0.62, 0.81, -1.42]]}, {"site": "O6", "mean": -1.53, "tensor": [[-1.03, -0.39, 0.03], [-0.62, -1.62, -0.65], [-0.38, -0.96, -1.93]]}, {"site": "O7", "mean": -1.44, "tensor": [[-1.53, -0.13, 1.02], [0.27, -0.9, -0.37], [0.99, 0.12, -1.88]]}, {"site": "O8", "mean": -1.5, "tensor": [[-0.85, -0.25, -0.04], [-0.05, -1.39, -1.05], [0.18, -0.74, -2.27]]}], "infrared_active_frequencies_cm-1": [56, 75, 83, 87, 95, 105, 107, 114, 116, 120, 121, 125, 126, 131, 134, 146, 151, 160, 160, 165, 167, 171, 171, 177, 185, 187, 188, 191, 193, 198, 201, 204, 204, 209, 217, 218, 223, 224, 231, 234, 240, 243, 245, 248, 249, 251, 255, 258, 262, 267, 267, 273, 276, 276, 284, 285, 293, 295, 296, 303, 308, 314, 336, 540, 541, 765, 770, 793, 796, 800, 805, 806, 806, 993, 996, 1008, 1012, 1018, 1018, 1047, 1050, 1062, 1064, 1084, 1085, 1095, 1096, 1306, 1307, 1309, 1311, 1368, 1376, 1378, 1379, 1381, 1384, 1386, 1386, 1391, 1394, 1398, 1400, 1402, 1405, 1406, 1411, 1450, 1460, 1481, 1487, 1489, 1491, 1540, 1544, 1581, 1584, 1589, 1595, 1601, 1611, 1625, 1634, 1668, 1697, 1707, 1714, 2996, 2998, 3008, 3015, 3026, 3027, 3037, 3039, 3057, 3060, 3065, 3067, 3095, 3098, 3166, 3166, 3172, 3172, 3257, 3258], "permittivity_that_each_adds": [0.0, 0.04, 0.01, 0.37, 0.01, 0.03, 0.01, 0.22, 0.0, 0.01, 0.02, 0.0, 0.01, 0.0, 0.0, 0.03, 0.08, 0.01, 0.0, 0.14, 0.0, 0.01, 0.04, 0.24, 0.05, 0.29, 0.02, 0.0, 0.01, 0.04, 0.41, 0.01, 0.04, 0.01, 0.03, 0.12, 0.03, 0.02, 0.09, 0.0, 0.22, 0.08, 0.03, 0.0, 0.07, 0.0, 0.03, 0.07, 0.05, 0.04, 0.01, 0.0, 0.02, 0.01, 0.0, 0.0, 0.02, 0.04, 0.05, 0.01, 0.0, 0.0, 0.01, 0.0, 0.0, 0.01, 0.0, 0.0, 0.01, 0.01, 0.0, 0.01, 0.0, 0.0, 0.0, 0.0, 0.0, 0.0, 0.0, 0.0, 0.0, 0.0, 0.0, 0.0, 0.0, 0.0, 0.0, 0.0, 0.0, 0.0, 0.0, 0.0, 0.0, 0.0, 0.01, 0.0, 0.0, 0.0, 0.0, 0.01, 0.0, 0.0, 0.0, 0.0, 0.0, 0.0, 0.0, 0.0, 0.0, 0.0, 0.0, 0.0, 0.0, 0.0, 0.0, 0.0, 0.02, 0.0, 0.02, 0.04, 0.07, 0.01, 0.0, 0.01, 0.0, 0.0, 0.0, 0.0, 0.0, 0.01, 0.0, 0.0, 0.0, 0.0, 0.0, 0.0, 0.0, 0.0, 0.0, 0.01, 0.0, 0.0, 0.0, 0.0, 0.0, 0.0, 0.0], "other_optical_frequencies_cm-1": [], "highest_polar_longitudinal_frequency_cm-1": 3268}, "ground_state": {"method": "r²SCAN+rVV10", "program": "our DFT code", "energy_above_hull_meV_per_atom": 120, "magnetic_order_without_4f_moments": "none"}, "notes_on_the_results": {"notes": ["Of the 3.55 that the ions add to the mean permittivity, 0.41 comes from the vibration at 201 cm⁻¹ (kinetic energy 47% O, 22% C, 14% N and 11% H), 0.37 from that at 87 cm⁻¹ (28% C, 25% N, 21% O and 19% H) and 0.29 from that at 187 cm⁻¹ (45% O, 25% C and 13% H). The polar vibrations' mean frequency, weighted by what each adds and taken over inverse squares, is 161 cm⁻¹. That leaves out those under 87 cm⁻¹, which together add only 0.05.", "The lowest optical vibration's kinetic energy is 48% Er, 36% O and 12% C, and the highest one's 93% H."]}, "run_times": {"this_property": ["Our DFT code, r²SCAN+rVV10 finite-difference Γ-point phonons with their ground state (50 atoms, 24 k-points): 2.7 h on 16 vCPUs (Intel Xeon).", "Our DFT code, r²SCAN DFPT permittivity and Born charges with their ground state (50 atoms, 24 k-points): 3.5 min on 16 vCPUs (Intel Xeon).", "Together these used 43 vCPU-hours."]}}